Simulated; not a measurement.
{"formula": "KLiYF5", "space_group": "P2_1/c", "property": "Seebeck coefficient against doping and temperature", "of": {"carriers": "electrons"}, "method": {"name": "Boltzmann equation at a constant relaxation time, on r²SCAN's bands with spin–orbit coupling", "program": "The DFT code and BoltzTraP2 26.3.1", "known_error": "In our only tests with gaps over 1 eV in r²SCAN, on three oxides and TiCoSb, whose gaps reach 2.2 eV, it fell short of all 14 measured coefficients, typically by a third. Our checks add no k-points between the lines that a note describes, so a value can occasionally be off by several times what they show, above all where many bands cross near an edge, as in a supercell."}, "notes": ["Each mass is that of one parabolic band with as many electrons and the same conductivity or Seebeck coefficient.", "The values without an axis are for grains of all orientations side by side. In so low a symmetry the axes are the conductivity's principal ones, which are found anew at each doping and temperature.", "While one sign of carrier conducts, the coefficient depends on how the relaxation time changes with energy, and not on its length. The second set of values has scattering in proportion to the density of states, which in doped crystals missed measurements by more, nearly always falling short, and sometimes had the wrong sign.", "The highest power factor is sought among the dopings of 10¹⁷ to 10²¹ per cm³ that give the coefficient the carriers' own sign, and leave the Fermi level within 0.5 eV of the gap.", "Doping only moves the Fermi level in the static crystal's bands, which is crude at 10²¹ per cm³. Phonon drag and polarons are left out, and whether the crystal can be so doped or so heated isn't calculated.", "The remaining notes are on the crystal's structure and ground state.", "The gap of a halide in r²SCAN is typically 25 to 35% too narrow, by our tests."], "structure": {"cell": {"a": 6.447, "b": 11.697, "c": 6.269, "beta": 113.58}, "sites": [["K", "4e", 0.0551, 0.1508, 0.0408], ["Li", "4e", 0.4394, 0.745, 0.5391], ["Y", "4e", 0.3176, 0.5026, 0.18], ["F", "4e", 0.044, 0.5095, 0.8249], ["F", "4e", 0.276, 0.6966, 0.2218], ["F", "4e", 0.2908, 0.175, 0.7834], ["F", "4e", 0.3345, 0.5331, 0.549], ["F", "4e", 0.4619, 0.1058, 0.4627]], "relaxed_in": "r²SCAN", "starting_structure": "a measured one from the Crystallography Open Database"}, "values": {"net_doping_per_cm3": [1e+18, 1e+19, 1e+20, 1e+21], "seebeck_coefficient_microvolt_per_K": {"300 K": [-439, -245, -87, -12], "600 K": [-529, -332, -150, -24], "900 K": [-580, -383, -194, -43]}, "seebeck_coefficient_with_scattering_by_density_of_states_microvolt_per_K": {"300 K": [-393, -203, -58, 16], "600 K": [-480, -284, -109, 20], "900 K": [-530, -333, -146, 7]}, "seebeck_coefficient_by_axis_microvolt_per_K": {"best conducting": {"300 K": [-439, -246, -88, null], "600 K": [-530, -334, -152, -30], "900 K": [-584, -386, -198, -49]}, "second": {"300 K": [-439, -245, -87, -13], "600 K": [-529, -332, -150, -26], "900 K": [-580, -382, -193, -45]}, "third": {"300 K": [-438, -245, -86, -4], "600 K": [-527, -330, -148, -13], "900 K": [-577, -380, -190, -34]}}, "conductivity_over_relaxation_time_1e18_per_ohm_m_s": {"300 K": [0.042, 0.42, 4.1, 29], "600 K": [0.041, 0.41, 3.9, 26], "900 K": [0.038, 0.38, 3.6, 22]}, "conductivity_over_relaxation_time_by_axis_1e18_per_ohm_m_s": {"best conducting": {"300 K": [0.045, 0.45, 4.4, null], "600 K": [0.044, 0.44, 4.3, 30], "900 K": [0.042, 0.41, 4.0, 26]}, "second": {"300 K": [0.042, 0.42, 4.1, 29], "600 K": [0.041, 0.41, 4.0, 26], "900 K": [0.038, 0.38, 3.6, 22]}, "third": {"300 K": [0.039, 0.39, 3.7, 23], "600 K": [0.037, 0.37, 3.6, 21], "900 K": [0.034, 0.34, 3.3, 18]}}, "fermi_level_above_the_conduction_band_bottom_eV": {"300 K": [-0.07, 0.0, 0.11, 0.48], "600 K": [-0.19, -0.06, 0.09, 0.44], "900 K": [-0.33, -0.15, 0.06, 0.4]}, "conductivity_mass_in_electron_masses": {"300 K": [0.67, 0.67, 0.69, 0.98], "600 K": [0.69, 0.69, 0.71, 1.1], "900 K": [0.74, 0.74, 0.77, 1.3]}, "seebeck_mass_in_electron_masses": {"300 K": [0.65, 0.65, 0.66, null], "600 K": [0.66, 0.66, 0.66, 0.4], "900 K": [0.65, 0.65, 0.65, 0.48]}, "highest_power_factor_over_relaxation_time_1e10_W_per_m_K2_s": {"300 K": 3.3, "600 K": 9.0, "900 K": 14}, "doping_at_that_power_factor_per_cm3": {"300 K": 4e+19, "600 K": 1e+20, "900 K": 2e+20}, "seebeck_coefficient_at_that_power_factor_microvolt_per_K": {"300 K": -134, "600 K": -140, "900 K": -156}, "gap_of_these_bands_eV": 8.19}, "ground_state": {"method": "r²SCAN", "program": "dft", "energy_above_hull_meV_per_atom": 0, "magnetic_order": "none"}, "notes_on_the_results": {"notes": ["The bands have a gap of 8.19 eV, against a gap of 8.19 eV without spin–orbit coupling.", "Within 0.3 eV of their bottom, the conduction bands have minima at Γ (one valley).", "The sums count the calculated bands' states within 1.2 eV of the band edges, with BoltzTraP2's limit on the Fermi function's argument (fd._FD_XMAX) set to 60. For the second set, our script finds the mean squared velocity at each energy in bins of 0.005 meV, on up to eight randomly shifted k-meshes.", "BoltzTraP2 interpolated the bands from 774 k-points that symmetry leaves distinct, and misses further points near the edges by about 1 meV. The crystal's lattice planes lie up to 11.7 Å apart, so each k-point near a band edge was put on a line of 16 across the zone, at right angles to those planes. As a check, the sums were repeated with lines of half as many, and with a Fourier series that is smoother from one line to the next, each time with other random shifts. That changes the given tables of Seebeck coefficients and conductivities by 5% or less, with a coefficient's size taken as at least 86 μV/K and at most 500. Any that it changes by over 5%, or doesn't give, is null, as is an axis's coefficient wherever its conductivity is. So is any mass or power factor that rests on one, or itself changes by over 10%, or whose best doping isn't settled."]}, "run_times": {"this_property": ["r²SCAN+SOC single point with band energies, 3 runs (32 atoms, 24 k-points): from 58 s (bands at 13 k-points) to 3.0 min (bands at 138 k-points) on 16 vCPUs (Intel Xeon), summing to 5.5 min.", "r²SCAN+SOC single point with band energies, 4 runs (32 atoms, 24 k-points): from 4.1 min (bands at 156 k-points) to 5.3 min (bands at 155 k-points) on 16 vCPUs (Intel Xeon), summing to 18 min.", "BoltzTraP2, band interpolation and Boltzmann transport, 3 runs (32 atoms, 42 bands): from 84 s (424 irreducible k-points) to 1.7 min (774 irreducible k-points) on 4 vCPUs (Intel Xeon), summing to 4.6 min.", "BoltzTraP2, band interpolation and search for valleys (32 atoms, 42 bands, 157 irreducible k-points): 3 s on 4 vCPUs (Intel Xeon).", "Together these used 6.6 vCPU-hours."]}}